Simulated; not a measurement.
{"formula": "K3Sc3ZrSe8", "space_group": "R-3m", "property": "refractive index and optical absorption", "method": {"name": "r²SCAN+rVV10 by independent particles, moved to HSE06's gap, without excitons, local fields, phonons or spin–orbit coupling", "program": "dft", "known_error": "In our tests on 54 crystals with direct gaps over 1.2 eV, it missed the refractive index measured below the gap by 3% on average, while Abbe numbers were about a quarter too high, and absorption near the edge was often only half the measured."}, "notes": ["The onsets share the error of HSE06's gap. In our tests on 150 semiconductors to which it gave 1 to 4 eV, HSE06 missed the measured gap by 0.3 eV on average, and was up to about 1 eV too narrow in ionic ones.", "The remaining notes are on the crystal's structure and ground state.", "The gap in r²SCAN+rVV10 is typically 20 to 30% too narrow, by our tests."], "caution": "Some of these results are doubtful; see the notes after them.", "values": {"refractive_index_at_long_wavelengths": 2.5, "electronic_permittivity": 6.25, "refractive_index_at_589_nm": 2.87, "refractive_index_at_589_nm_by_polarisation": {"across c": 3.04, "along c": 2.49}, "birefringence_at_long_wavelengths": 0.274, "birefringence_at_589_nm": 0.553, "abbe_number": null, "onset_of_direct_absorption_at_1_per_μm_eV": 2.05, "onset_above_band_gap_eV": 0.19, "onset_of_direct_absorption_at_10_per_μm_eV": 2.74, "direct_absorption_at_589_nm_per_μm": 1.4, "efficiency_of_an_ideal_solar_cell_0.5_μm_thick_by_direct_absorption_percent": 19.4}, "structure": {"cell": {"a": 7.825, "c": 22.935}, "sites": [["K", "9d", 0.5, 0, 0.5], ["Sc", "9e", 0.5, 0, 0], ["Zr", "3a", 0, 0, 0], ["Se", "6c", 0, 0, 0.2679], ["Se", "18h", 0.1666, 0.8334, 0.0657]], "relaxed_in": "r²SCAN+rVV10", "starting_structure": "a calculated one from the Alexandria database"}, "ground_state": {"method": "r²SCAN+rVV10", "program": "dft", "energy_above_hull_meV_per_atom": 1, "magnetic_order": "none"}, "notes_on_the_results": {"notes": ["Every transition is moved up by 0.51 eV, which makes the least direct gap 1.86 eV, as in HSE06. That is also its band gap.", "The transition across r²SCAN+rVV10's least direct gap, at Γ, is weak: its Kane energy 2|p|²/m is 0.05 eV, as a mean over polarisations (0.07 across c and 0.00 along c). That is summed over the 2 transitions within about 0.03 eV of the lowest. The first transition at that point whose mean Kane energy is 1 eV or more lies 0.82 eV higher.", "Some polarisation reaches 1 per μm at 2.01 eV, and at 2.69 eV all of them do, a spread of 0.68 eV. By axis, it is first reached at 2.01 eV across c and 2.69 eV along c.", "Up to 9 eV, the mean ε₂, smoothed by 0.1 eV, has peaks of 8.7 at 3.3 eV, 8.3 at 5.1 eV and 5.1 at 8.2 eV.", "Light of 589 nm lies above the direct gap, so the index there is the real part of a complex one, which we haven't tested and which can change fast with the wavelength. The mean index rises by 0.3289 from 656 to 486 nm, for an Abbe number of 5.7, which doesn't count, since the crystal absorbs at or near those wavelengths.", "Sunlight (AM1.5G) offers 18.1 mA/cm² above the band gap of 1.86 eV, of which a film 500 nm thick on a mirror, with no reflection at its front, absorbs 13.6. With only the radiative loss of a perfect absorber with that gap, a film's efficiency would be 19.4%.", "Spin–orbit coupling, which is left out, narrows the least direct gap by 0.17 eV, and may move the onsets by as much. The absorption at 589 nm could then be much stronger."]}, "run_times": {"this_property": ["HSE06 single point with band energies (15 atoms, 50 k-points, bands at 2 k-points): 87 s on 16 vCPUs (Intel Xeon).", "r²SCAN+rVV10 single point with independent-particle optics (15 atoms, 50 k-points, 193 bands, k·p interpolation between the k-points): 67 s on 4 vCPUs (Intel Xeon).", "r²SCAN+rVV10 single point with independent-particle optics (15 atoms, 50 k-points, 1 k-point for the optics, 44 empty bands): 36 s on 4 vCPUs (Intel Xeon).", "Together these used 30 vCPU-minutes."]}}